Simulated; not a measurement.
{"formula": "CaO", "space_group": "Fm-3m", "property": "phonon-limited carrier mobility", "of": {"carriers": "electrons"}, "method": {"name": "Iterated Boltzmann equation with all phonons and electron–phonon matrix elements in PBEsol at the structure given, dipoles and quadrupoles included, on bands that our own script fitted to HSE06's, without spin–orbit coupling", "program": "ABINIT 10.8.3, and our DFT code for HSE06's bands", "known_error": "It leaves out defects, dopants, polarons and two-phonon scattering, and in our tests ten mobilities of crystals without oxygen came out 0.7 to 3.2 times those measured, and those of KTaO₃'s and anatase's electrons, which lie in bands of d states, five and eight times."}, "notes": ["The remaining notes are on the crystal's structure and ground state.", "The gap in r²SCAN is typically 20 to 30% too narrow, by our tests."], "caution": "Some of these results are doubtful; see the notes after them.", "values": {"drift_mobility_300K_cm2_per_V_s": 91, "weighted_mobility_300K_cm2_per_V_s": 130, "diffusion_coefficient_300K_cm2_per_s": 2.4, "momentum_relaxation_time_300K_fs": 29, "acoustic_branches_share_of_resistance_to_nearest_5_percent": 0, "conductivity_mass_300K_in_electron_masses": 0.56, "density_of_states_mass_of_all_valleys_300K_in_electron_masses": 1.3, "effective_density_of_states_300K_1e19_per_cm3": 3.6, "modelled_seebeck_coefficient_at_1e18_per_cm3_300K_microvolt_per_K": -480, "modelled_highest_power_factor_300K_microwatt_per_cm_K2": 15, "electronic_permittivity": 3.4, "static_permittivity": 16.5, "highest_phonon_energy_meV": 71}, "structure": {"cell": {"a": 4.795}, "sites": [["Ca", "4a", 0, 0, 0], ["O", "4b", 0.5, 0.5, 0.5]], "relaxed_in": "r²SCAN", "starting_structure": "a measured one from the Crystallography Open Database"}, "measured": ["The measured static permittivity is 11.8, at 283 K (quoted by Young and Frederikse, Journal of Physical and Chemical Reference Data, 1973).", "The measured electronic permittivity is 3.27 (quoted by Riemelmoser et al., Nature Communications, 2026).", "A static permittivity can change greatly with temperature where a phonon is soft."], "ground_state": {"method": "r²SCAN", "program": "our DFT code", "energy_above_hull_meV_per_atom": 0, "magnetic_order": "none"}, "notes_on_the_results": {"notes": ["The electrons lie in three valleys at X.", "The permittivities are PBEsol's, with its gap widened by 1.78 eV, as much as HSE06 widens it between PBEsol's edges. 1/ε∞ − 1/ε₀, together with the polar phonons' energy, sets how strongly those of long wavelength scatter. At shorter wavelengths the scattering keeps more of PBEsol's own screening.", "The Seebeck coefficient and the power factor are from a model with these carriers alone, in which the conductivity is a power of the energy, fitted to the Boltzmann equation's solution. The power factor is the highest within the doping that the model covers, at about 4 × 10¹⁹ per cm³. The model leaves out scattering by dopants, screening by their carriers, and phonon drag. In our tests on 19 samples of seven crystals, within the doping that it covers, it gave 0.3 to 1.4 times the measured Seebeck coefficients, and typically 0.8 times. It gave 1.2 to 6 times four measured power factors. Whether a crystal with so wide a gap can be doped that far isn't calculated. With a third as many wavevectors the power factor is 16% lower.", "With PBEsol's own bands (conductivity mass 0.58 mₑ) and electronic permittivity (3.9), the mobility would be about the same. With a third as many wavevectors for the carriers, the mobility is 10% lower, so a finer mesh would probably raise it further.", "So large a static permittivity rests on soft harmonic phonons, in a functional that didn't relax the structure, and may be far off. Seven such crystals got 0.5 to 4.7 times their measured values, and typically 1.2 times."]}, "run_times": {"this_property": ["ABINIT, PBEsol search for band valleys with its ground state (2 atoms): 40 s on 32 vCPUs (AMD EPYC).", "ABINIT, PBEsol DFPT electron–phonon coupling with its ground state and iterative Boltzmann mobilities (2 atoms, 5×5×5 q-mesh, k-meshes up to 52×52×52 near the band edge): 16 min on 32 vCPUs (AMD EPYC)."]}}